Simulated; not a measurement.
{"formula": "Ce3PuO4Cl4", "space_group": "P4mm", "property": "relaxed structure and formation energy", "method": {"name": "r²SCAN+U (U = 1 eV on Ce)", "program": "dft", "known_error": "On oxides and halides of Ce and uranium in our tests, it missed measured formation enthalpies by 0.04 eV per atom on average."}, "notes": ["A learned potential took the relaxation's first steps, and DFT finished it. No distortion of lower symmetry was looked for, except any that an order of spins or orbitals brings, so the crystal may be unstable against one.", "The values with spin–orbit coupling rest on a further run, with no atom moved and the spins started along c. All the others leave it out.", "The hull is built from a list of measured and predicted phases of these elements, in the same method. Most of those were relaxed by a learned potential and then loosely by DFT, which in a few left the potential's cell as it was.", "The energies of the metals with a U, and of O₂, F₂ and Cl₂, each have a shift that is fitted to measured formation enthalpies.", "The density takes Pu's mass number as 244.", "A label such as Ce1 counts that element's sites, in the structure's order.", "Our list of phases has no other structure of this formula, so none was compared.", "A partly filled 5f shell has several states in r²SCAN, and a calculation can end in one that is up to 0.1 eV per atom above the lowest, with another gap and another ranking of the magnetic orders.", "The moments on plutonium are the spins alone, without the orbital moment, which opposes the spin and is usually as large or larger. The real moments on plutonium, and their order, may be quite different, or they may vanish. With five 5f electrons plutonium's real moment is about 1 μB at most, and with six it is zero, so a larger spin here doesn't mean a larger real moment.", "Plutonium has no stable isotope, so this crystal is radioactive.", "The formation energy isn't corrected for spin–orbit coupling.", "r²SCAN+U can choose the wrong magnetic order, or give one to a crystal that really has none."], "caution": "Some of these results are doubtful; see the notes after them.", "values": {"formation_energy_eV_per_atom": -3.428, "energy_above_hull_meV_per_atom": 1, "band_gap_eV": 0.42, "gap_is_direct": false, "least_direct_gap_eV": 0.56, "density_g_per_cm3": 6.36, "volume_Å3_per_atom": 18.94, "magnetic_order": "ferromagnetic", "kind_of_order_is_decided_in_this_method": false, "net_moment_μB_per_formula_unit": 8.0, "band_gap_with_spin_orbit_eV": 0.37, "dimensions_of_bonding": 3, "is_polar": true, "nearest_neighbours_Å": {"Pu–O": 2.35, "Ce–O": 2.36, "Pu–Cl": 3.1, "Ce–Cl": 3.15}, "neighbours": {"Ce1, Ce2 and Ce3": "4 O at 2.36 Å and 5 Cl at 3.15 to 3.18 Å [1 more Cl at 3.70 to 3.77 Å]", "Pu": "4 O at 2.35 Å and 5 Cl (1 at 3.10 and 4 at 3.15 Å) [1 more Cl at 3.74 Å]", "O1": "2 Pu at 2.35 Å and 2 Ce at 2.36 Å", "O2": "4 Ce at 2.36 Å", "Cl1": "1 Ce at 3.15 Å and 4 Pu at 3.15 Å", "Cl2 and Cl4": "5 Ce at 3.17 to 3.18 Å", "Cl3": "1 Pu at 3.10 Å and 4 Ce at 3.17 Å"}, "shortest_distances_of_other_pairs_Å": {"Ce–Pu": 3.74, "Ce–Ce": 3.75}, "lowest_mixture_of_other_formulas": [{"formula": "CeOCl", "space_group": "P4/nmm", "share_of_atoms": 0.75, "formation_energy_eV_per_atom": -3.513, "structure_is_from": "the Materials Project"}, {"formula": "PuOCl", "space_group": "P4/nmm", "share_of_atoms": 0.25, "formation_energy_eV_per_atom": -3.173, "structure_is_from": "the Materials Project"}], "energy_above_that_mixture_meV_per_atom": 1}, "structure": {"cell": {"a": 4.061, "c": 13.776}, "sites": [["Ce", "1a", 0, 0, 0], ["Ce", "1a", 0, 0, 0.4969], ["Ce", "1b", 0.5, 0.5, 0.672], ["Pu", "1b", 0.5, 0.5, 0.1737], ["O", "2c", 0.5, 0, 0.0873], ["O", "2c", 0.5, 0, 0.5843], ["Cl", "1a", 0, 0, 0.2685], ["Cl", "1a", 0, 0, 0.7693], ["Cl", "1b", 0.5, 0.5, 0.3987], ["Cl", "1b", 0.5, 0.5, 0.9023]], "relaxed_in": "r²SCAN+U (U = 1 eV on Ce)", "before_relaxation": {"source": "a calculated one, made by putting other elements into a structure from the Materials Project or the Crystallography Open Database and relaxing it with the learned potential PET-OMat", "space_group": "P4mm", "cell": {"a": 4.057, "c": 13.765}, "sites": [["Ce", "1a", 0, 0, 0], ["Ce", "1a", 0, 0, 0.4931], ["Ce", "1b", 0.5, 0.5, 0.6683], ["Pu", "1b", 0.5, 0.5, 0.1703], ["O", "2c", 0.5, 0, 0.0833], ["O", "2c", 0.5, 0, 0.5806], ["Cl", "1a", 0, 0, 0.2665], ["Cl", "1a", 0, 0, 0.7649], ["Cl", "1b", 0.5, 0.5, 0.3967], ["Cl", "1b", 0.5, 0.5, 0.8972]]}}, "notes_on_the_results": {"notes": ["Through their 4 O and 5 Cl, Ce1 and Ce2 each share faces with 4 Ce, edges with 4 Ce and 4 Pu, and corners with 4 Ce. Through its 4 O and 5 Cl, Ce3 shares faces with 4 Ce, edges with 8 Ce, and corners with 4 Ce. Through its 4 O and 5 Cl, Pu shares faces with 4 Pu, edges with 8 Ce, and corners with 4 Pu.", "The formation energy is relative to Ce's fitted energy, distorted δ-Pu (not its usual form, antiferromagnetic in r²SCAN, unlike the real metal), O₂'s fitted energy and Cl₂'s fitted energy.", "The magnetic order is undecided, since the lowest states are too close to rank with confidence.", "A distortion to a lower symmetry strains the crystal by up to 0.3% and shifts atoms by up to 0.03 Å, which is averaged out in the structure that is given. Before that averaging, Pu has 4 O (1 at 2.33, 2 at 2.36 and 1 at 2.38 Å).", "Occupations of the f shells' natural orbitals, out of 1 for each spin, with U = 1 eV on Ce: Ce1, majority 0.99, 0.03, 0.02 × 3, 0.01 × 2 and minority 0.02 × 3, 0.01 × 4; Ce2, majority 0.99, 0.03, 0.02 × 3, 0.01 × 2 and minority 0.02 × 4, 0.01 × 3; Ce3, majority 0.99, 0.03, 0.02 × 3, 0.01 × 2 and minority 0.02 × 4, 0.01 × 3.", "The electrons with a U may settle in several states, and this is the lowest that a search found in this cell. The orbitals with a U have less symmetry than the starting structure, and the atoms were free to follow. The moment on Ce is the spin alone, without the orbital moment, which opposes the spin and is usually larger.", "The band gap is indirect, from X to Γ. Both edges of the gap belong to the majority spin. The least direct gap within one spin lies at Γ. r²SCAN puts the filled 5f levels of plutonium too high and the empty ones too low, so the real gap may be much wider than r²SCAN's, as it was by 1.5 to 2 eV in our tests of three dioxides.", "Spin–orbit coupling changes the gap by at most a third, and on average narrows the direct gaps by under a third of the least one, so the bands are taken not to be inverted by it."]}, "run_times": {"relaxation_and_ground_state": ["r²SCAN+U single point, 31 runs (spin-polarised): from 88 s (12 atoms, 100 k-points, light settings) to 12 min (12 atoms, 50 k-points, light settings) on 4 vCPUs (Intel Xeon), summing to 2.0 h.", "r²SCAN+U single point, 69 runs (spin-polarised): from 30 s (24 atoms, 36 k-points, light settings) to 33 min (24 atoms, 84 k-points) on 16 vCPUs, summing to 5.1 h.", "r²SCAN+U single point, 2 runs (24 atoms, 200 k-points, spin-polarised): 20 to 56 min each on 32 vCPUs (Intel Xeon).", "r²SCAN+U search for the lowest filling of the orbitals, 4 runs (spin-polarised, light settings): from 2.6 min to 6.7 min (both of those: 12 atoms, 12 k-points) on 4 vCPUs (Intel Xeon), summing to 19 min.", "r²SCAN+U relaxation, 22 runs (spin-polarised): from 67 s (12 atoms, 100 k-points, 4 steps) to 27 min (24 atoms, 192 k-points, 3 steps) on 16 vCPUs, summing to 2.9 h.", "r²SCAN+U relaxation, 7 runs (24 atoms, spin-polarised): from 3.8 min (84 k-points, 2 steps) to 94 min (200 k-points, 8 steps) on 32 vCPUs, summing to 5.7 h.", "r²SCAN+U single point, with its SCF unconverged, 3 runs (24 atoms, spin-polarised): from 2.8 min (48 k-points, light settings) to 14 min (192 k-points) on 16 vCPUs (Intel Xeon), summing to 20 min.", "r²SCAN+U single point, with its SCF unconverged (12 atoms, 36 k-points, spin-polarised): 5.8 min on 4 vCPUs (Intel Xeon).", "r²SCAN+U single point, with its SCF unconverged (24 atoms, 200 k-points, spin-polarised): 70 min on 32 vCPUs (Intel Xeon).", "r²SCAN+U relaxation, with its SCF unconverged, 6 runs (spin-polarised): from 2.8 min (24 atoms, 48 k-points) to 22 min (24 atoms, 192 k-points) on 16 vCPUs, summing to 58 min.", "r²SCAN+U single point, stopped by an error (24 atoms, 24 k-points, spin-polarised, light settings): 2.5 min on 16 vCPUs (Intel Xeon).", "r²SCAN+U single point with band energies, 2 runs (12 atoms, 168 k-points, spin-polarised): 5.3 min (bands at 162 k-points) and 8.0 min (bands at 29 k-points) on 16 vCPUs (Intel Xeon).", "r²SCAN+U single point with band energies (12 atoms, 50 k-points, bands at 16 k-points, spin-polarised): 5.4 min on 4 vCPUs (Intel Xeon).", "r²SCAN+U+SOC single point with band energies, 2 runs (12 atoms, 50 k-points): 5.8 min (bands at 16 k-points) and 28 min (with a search for the band edges over many further k-points) on 16 vCPUs (Intel Xeon).", "Together these used 430 vCPU-hours."]}}